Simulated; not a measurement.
{"formula": "Ti8Nb", "space_group": "I4/mmm", "property": "orbital make-up of the electronic states", "method": {"name": "r²SCAN, with Löwdin's projections of the states", "program": "our DFT code", "known_error": "In our tests on 61 crystals, our DFT code and VASP agreed within 0.05 eV on a centre and 1 point on a share nine times in ten, but another choice of orbitals often changes a share by 10 to 60% of itself, and typically moves a centre by 0.1 eV, or by 0.3 for an early metal's d and 0.7 for a metal's p."}, "notes": ["Our DFT code projects the states on free atoms' orbitals, made orthogonal by Löwdin's method, and our own script averages over energy, so counts and shares are approximate.", "A shell's centre is the mean energy of the middle 80% of its filled states, over all its element's atoms, and its marks are the means around their 10% and 90% points. Its count includes its share of the bonds, so a formally empty shell has one too.", "Energies are from the Fermi level, and states are counted down to −17 eV. A shell may have gaps between its marks, so its centre is a mean and needn't be a level. Weight in a distant band can pull a mark far out, and the centre too.", "Densities of states are of both spins, and are converged to about 5%, except beside narrow peaks and in dips. Those at the Fermi level are averaged over about 0.1 eV, so beside a steep edge they take in its tail.", "The rest of the states lies in shells that aren't named, such as most elements' outer s, or in no orbital, as between the atoms. Most metals' empty p shells aren't projected on, so their neighbours' counts and shares take in part of that weight."], "values": {"filled_shells": {"Ti 3d": {"electrons_per_atom": 2.9, "centre_eV": -1.25, "lower_mark_eV": -2.6, "upper_mark_eV": -0.2}, "Nb 4d": {"electrons_per_atom": 4.6, "centre_eV": -1.68, "lower_mark_eV": -2.9, "upper_mark_eV": -0.4}}, "states_at_the_fermi_level_per_eV_per_atom": 1.5, "mean_states_per_eV_per_atom_in_ranges_from_the_fermi_level": {"−1.5 to 0 eV": 1.32, "−0.3 to 0 eV": 1.46, "0 to 0.3 eV": 1.53, "0 to 1.5 eV": 1.54}, "shares_at_the_fermi_level_percent": {"Ti 3d": 79, "Nb 4d": 8, "the rest": 14}, "states_at_the_fermi_level_per_eV_per_atom_of_its_element": {"Ti 3d": 1.33, "Nb 4d": 1.03}}, "structure": {"cell": {"a": 8.764, "c": 4.084}, "sites": [["Ti", "8h", 0.3311, 0.3311, 0], ["Ti", "8i", 0.3359, 0, 0], ["Nb", "2a", 0, 0, 0]], "relaxed_in": "r²SCAN", "starting_structure": "a calculated one from the Alexandria database"}, "ground_state": {"method": "r²SCAN", "program": "our DFT code", "energy_above_hull_meV_per_atom": 94, "magnetic_order": "none"}, "notes_on_the_results": {"notes": ["Within 1.5 eV of the Fermi level the density of states, per eV and atom and averaged over about 0.1 eV, is highest (1.94) at +1.20 eV. Within 1.5 eV of the Fermi level it is lowest (1.02) at −1.40 eV."]}, "run_times": {"this_property": ["Our DFT code, r²SCAN single point with density of states (9 atoms, 10×10×10 k-mesh, 18×18×18 k-mesh for the density of states): 30 s on 16 vCPUs (AMD EPYC)."]}}